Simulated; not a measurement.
{"formula": "ZrCrAl4", "space_group": "Pmma", "property": "electric field gradients and quadrupole couplings", "method": {"name": "r²SCAN", "program": "dft", "known_error": "In our tests on 74 crystals, none a known magnet or with a U, 83 quadrupole couplings lay typically 10% from the measured ones, but small ones can be far off, and in four salts with nearly degenerate d orbitals Fe's Mössbauer splittings were mostly 1.6 to 3 times too large."}, "notes": ["The gradients are for atoms at rest. Vzz is the tensor's principal value of largest size. A coupling is the size of eQVzz/h, for the isotope's tabulated quadrupole moment Q (Stone, IAEA, INDC(NDS)-0833, 2021). A site's number counts its element's sites in the structure's order.", "The gradients are those of the magnetic state, whose order, uneven filling of the orbitals or slight distortion can give a site a gradient or an asymmetry that the structure's symmetry forbids. Where it makes a site's atoms differ, the largest is given. An NQR line leaves out the hyperfine field of that order, which would split it.", "The remaining notes are on the crystal's structure and ground state.", "r²SCAN puts the magnetic metals Cr, Fe and Co too low in energy beside many of their compounds, so one that has been made can seem unstable, most of all where that element is among its competing phases.", "r²SCAN can give a metal moments that are too large, or that the real one lacks, and can choose the wrong order."], "caution": "Some of these results are doubtful; see the notes after them.", "values": {"sites": {"Zr": {"Vzz_1e21_V_per_m2": 5.73, "asymmetry": 0.93, "isotope": "91Zr", "quadrupole_coupling_size_MHz": 24.4, "highest_NQR_line_MHz": 6.52}, "Cr": {"Vzz_1e21_V_per_m2": 0.36, "asymmetry": 0.62, "isotope": "53Cr", "quadrupole_coupling_size_MHz": 1.31, "highest_NQR_line_MHz": 0.697}, "Al1": {"Vzz_1e21_V_per_m2": -4.21, "asymmetry": 0.3, "Vzz_axis": "towards a neighbouring Cr", "isotope": "27Al", "quadrupole_coupling_size_MHz": 14.9, "highest_NQR_line_MHz": 4.4}, "Al2": {"Vzz_1e21_V_per_m2": 2.62, "asymmetry": 0.45, "Vzz_axis": "along a", "isotope": "27Al", "quadrupole_coupling_size_MHz": 9.29, "highest_NQR_line_MHz": 2.69}, "Al3": {"Vzz_1e21_V_per_m2": 1.85, "asymmetry": 0.55, "Vzz_axis": "at 82° to its shortest bond (to Cr)", "isotope": "27Al", "quadrupole_coupling_size_MHz": 6.56, "highest_NQR_line_MHz": 1.87}}}, "structure": {"cell": {"a": 7.658, "b": 3.987, "c": 6.606}, "sites": [["Zr", "2e", 0.25, 0, 0.3681], ["Cr", "2e", 0.25, 0, 0.7845], ["Al", "2a", 0, 0, 0], ["Al", "2f", 0.25, 0.5, 0.0433], ["Al", "4j", 0.0586, 0.5, 0.6842]], "relaxed_in": "r²SCAN", "starting_structure": "a guess, made by putting other elements into a known structure and scaling its cell"}, "ground_state": {"method": "r²SCAN", "program": "dft", "energy_above_hull_meV_per_atom": 245, "magnetic_order": "antiferromagnetic"}, "notes_on_the_results": {"notes": ["By Löwdin's projections, Al1's p orbital along the axis of Vzz holds 0.84 electrons, and the two across it 0.69 each on average; Al2's p orbital along the axis of Vzz holds 0.63 electrons, and the two across it 0.79 each on average; Al3's p orbital along the axis of Vzz holds 0.71 electrons, and the two across it 0.79 each on average. These counts move charge from anions to cations, so they compare only between sites with like neighbours, and to about 0.03 electron. In our tests an imbalance of under 0.2 electron followed the gradient poorly.", "At Zr and Cr, a coarser mesh of k-points may change the gradient by up to a quarter, or by 0.04 × 10²¹ V/m² where it is small.", "Where the asymmetry is near 1, Vzz's sign and axis say little."]}, "run_times": {"this_property": ["r²SCAN single point with electric field gradients, 2 runs (24 atoms, spin-polarised): 35 s (240 k-points) and 54 s (504 k-points) on 16 vCPUs (AMD EPYC).", "r²SCAN single point (24 atoms, 240 k-points, spin-polarised): 39 s on 16 vCPUs (AMD EPYC).", "Together these used 34 vCPU-minutes."]}}